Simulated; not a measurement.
{"formula": "La2Rh3CuP4", "space_group": "P-4m2", "property": "orbital make-up of the electronic states", "method": {"name": "r²SCAN, with Löwdin's projections of the states", "program": "our DFT code", "known_error": "In our tests on 61 crystals, our DFT code and VASP agreed within 0.05 eV on a centre and 1 point on a share nine times in ten, but another choice of orbitals often changes a share by 10 to 60% of itself, and typically moves a centre by 0.1 eV, or by 0.3 for an early metal's d and 0.7 for a metal's p."}, "notes": ["Our DFT code projects the states on free atoms' orbitals, made orthogonal by Löwdin's method, and our own script averages over energy, so counts and shares are approximate.", "A shell's centre is the mean energy of the middle 80% of its filled states, over all its element's atoms, and its marks are the means around their 10% and 90% points. Its count includes its share of the bonds, so a formally empty shell has one too.", "Energies are from the Fermi level, and states are counted down to −12 eV, or −17 for La 5d and P 3p. A shell may have gaps between its marks, so its centre is a mean and needn't be a level. Weight in a distant band can pull a mark far out, and the centre too.", "Densities of states are of both spins, and are converged to about 5%, except beside narrow peaks and in dips. Those at the Fermi level are averaged over about 0.1 eV, so beside a steep edge they take in its tail.", "The rest of the states lies in shells that aren't named, such as most elements' outer s, or in no orbital, as between the atoms. Most metals' empty p shells aren't projected on, so their neighbours' counts and shares take in part of that weight.", "The d shell of La is wide enough to take in part of the neighbours' states, so its weight in the filled states and at the Fermi level can be too high.", "The f shell of La is empty in the free atom, so its count is mixed in from other states, and its weight in the filled states and at the Fermi level depends much on the projection."], "values": {"filled_shells": {"La 5d": {"electrons_per_atom": 2.3, "centre_eV": -3.11, "lower_mark_eV": null, "upper_mark_eV": -0.5}, "La 4f": {"electrons_per_atom": 0.2, "centre_eV": -2.05, "lower_mark_eV": -5.9, "upper_mark_eV": -0.3}, "Rh 4d": {"electrons_per_atom": 8.3, "centre_eV": -3.15, "lower_mark_eV": -5.8, "upper_mark_eV": -1.0}, "Cu 3d": {"electrons_per_atom": 9.7, "centre_eV": -3.34, "lower_mark_eV": -4.6, "upper_mark_eV": -2.2}, "P 3p": {"electrons_per_atom": 3.6, "centre_eV": -4.23, "lower_mark_eV": -6.5, "upper_mark_eV": -1.0}}, "states_at_the_fermi_level_per_eV_per_atom": 0.42, "mean_states_per_eV_per_atom_in_ranges_from_the_fermi_level": {"−1.5 to 0 eV": 0.62, "−0.3 to 0 eV": 0.45, "0 to 0.3 eV": 0.37, "0 to 1.5 eV": 0.31}, "shares_at_the_fermi_level_percent": {"Rh 4d": 34, "P 3p": 27, "La 5d": 21, "La 4f": 4, "Cu 3d": 3, "the rest": 10}, "states_at_the_fermi_level_per_eV_per_atom_of_its_element": {"La 5d": 0.44, "La 4f": 0.09, "Rh 4d": 0.48, "Cu 3d": 0.14, "P 3p": 0.29}}, "structure": {"cell": {"a": 4.231, "c": 9.491}, "sites": [["La", "2g", 0, 0.5, 0.2541], ["Rh", "1a", 0, 0, 0], ["Rh", "2g", 0, 0.5, 0.6086], ["Cu", "1b", 0.5, 0.5, 0], ["P", "1c", 0.5, 0.5, 0.5], ["P", "1d", 0, 0, 0.5], ["P", "2g", 0, 0.5, 0.8671]], "relaxed_in": "r²SCAN", "starting_structure": "a calculated one from the Alexandria database"}, "ground_state": {"method": "r²SCAN", "program": "our DFT code", "energy_above_hull_meV_per_atom": 16, "magnetic_order": "none"}, "notes_on_the_results": {"notes": ["Part of La 5d lies far down, among the s bands, which pull its lower mark down to −9.5 eV, so that isn't given as a value.", "Within 1.5 eV of the Fermi level the density of states, per eV and atom and averaged over about 0.1 eV, is highest (0.78) at −1.30 eV. Within 1.5 eV of the Fermi level it is lowest (0.22) at +1.10 eV."]}, "run_times": {"this_property": ["Our DFT code, r²SCAN single point with density of states (10 atoms, 324 k-points, 1,792-point k-mesh for the density of states): 27 s on 16 vCPUs (AMD EPYC)."]}}